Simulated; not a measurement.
{"formula": "Ga3AlAs4", "space_group": "P-43m", "property": "vacancy", "of": {"defect": "Ga vacancy", "charge": 0}, "method": {"name": "r²SCAN supercell, relaxed in a fixed cell", "program": "dft", "known_error": "In 25 pure metals the vacancy's energy was 0.3 eV from the measured one on average and up to 1.1 eV off, and five vacancies other than O's in compounds with a gap were 0.2 to 1.1 eV too low; no alloy or metallic compound was checked, and of magnetic compounds only two oxides, whose O vacancies were 0.3 and 0.9 eV too high."}, "notes": ["It is in a supercell of 64 atoms that repeats every 11.3 Å.", "In the compound the chemical potential of Ga is at most its element's, and wherever it is lower, the vacancy costs less by as much.", "This functional tends to spread holes that may really be localised, with a distortion and a deep level, and no starting structure was made to localise a single one.", "Only the neutral defect was calculated, though in a crystal with a gap a charged one may cost less.", "The remaining notes are on the crystal's structure and ground state.", "The gap in r²SCAN is typically 20 to 30% too narrow, by our tests."], "caution": "Some of these results are doubtful; see the notes after them.", "structure": {"cell": {"a": 5.671}, "sites": [["Ga", "3c", 0, 0.5, 0.5], ["Al", "1a", 0, 0, 0], ["As", "4e", 0.2498, 0.2498, 0.2498]], "relaxed_in": "r²SCAN", "starting_structure": "an ordered model of a disordered alloy, made by putting other elements into a structure from the Materials Project or the Crystallography Open Database and relaxing it with the learned potential PET-OMat"}, "values": {"formation_energy_with_its_atom_put_in_its_element_eV": 3.96, "the_same_with_no_atom_moved_eV": 4.18, "element_as": "α-Ga (space group Cmce)", "change_of_net_moment_muB": 1.1}, "ground_state": {"method": "r²SCAN", "program": "dft", "energy_above_hull_meV_per_atom": 3, "magnetic_order": "none"}, "notes_on_the_results": {"notes": ["The energy with no atom moved is rough, since it adds the gain by relaxing as found on the relaxation's coarser k-points.", "Relaxing moves the nearest atoms: 4 As by 0.18 Å inwards.", "The crystal's gap in r²SCAN is 1.30 eV, and the vacancy leaves 3.0 holes in the valence band or near it. Electrons or holes crowd the band of so small a cell, and an estimate of that, 0.04 eV, has been taken off the energy.", "The final run's finer k-points raised the vacancy's energy by 0.30 eV, which is included. A learned potential (PET-OMat) gave DFT its first guess, and found no other low minimum by pushing the atoms around this vacancy. Two further starting structures for DFT had a new bond between two of the vacancy's anions. Those gave no clearly lower form."]}, "run_times": {"this_property": ["The learned potential PET-OMat, relaxations of a supercell with a vacancy (63 atoms, 1 defect position): 29 s on 16 vCPUs (AMD EPYC).", "r²SCAN relaxation in a fixed cell, 7 runs (4 k-points): from 18 s (64 atoms, 4 steps) to 55 s (63 atoms, 7 steps) on 16 vCPUs (AMD EPYC), summing to 4.5 min.", "r²SCAN single point, 8 runs (63 atoms, spin-polarised): from 22 s (4 k-points) to 82 s (3×3×3 k-mesh) on 16 vCPUs (AMD EPYC), summing to 5.2 min.", "r²SCAN single point, 2 runs (8 atoms): 6 s (32 k-points) and 9 s (6×6×6 k-mesh) on 4 vCPUs (AMD EPYC).", "Together these used 2.7 vCPU-hours.", "Its runs, timed or not, include those on the perfect crystal, but not any shared ones behind its element's energy."]}}